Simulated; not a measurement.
{"material": "amorphous Mn₄₇P₂₄Sc₁₅Co₁₄", "nominal_atomic_percent": {"Co": 14.0, "Mn": 47.0, "P": 24.0, "Sc": 15.0}, "how_its_cells_were_made": "The learned potential PET-OMat-S 1.0 cooled 4 melts of about 100 atoms (starting temperature 1600 to 1800 K) at 17 to 20 K/ps, with its pressure corrected to DFT's, to 45% of their starting temperature, and then to 300 K in a few ps. VASP, in r²SCAN at one k-point, with collinear spin from a ferromagnetic start, then relaxed each glass's atoms and volume at 0 K. So fast a quench leaves more disorder than a real glass has, and the composition may really crystallise or unmix.", "cell": "Number 1 of 3. One cell's values scatter about the glass's.", "atoms_in_the_cell": {"Co": 14, "Mn": 47, "P": 24, "Sc": 15}, "structure": {"method": "A learned potential's quench, relaxed in r²SCAN by VASP.", "cubic_cell_side_angstrom": 11.355, "positions_angstrom": {"Co": [[1.99, 1.31, 9.46], [9.52, 4.62, 10.69], [5.41, 1.19, 5.66], [8.52, 10.03, 8.58], [7.98, 7.53, 8.21], [5.46, 3.13, 10.58], [3.5, 8.51, 3.52], [3.51, 7.88, 7.44], [10.46, 4.06, 4.4], [2.38, 6.81, 4.73], [5.9, 3.68, 5.15], [7.91, 9.47, 6.05], [5.76, 10.16, 0.57], [10.47, 0.49, 10.64]], "Mn": [[7.16, 7.75, 0.39], [5.7, 5.41, 1.32], [6.45, 9.21, 9.71], [9.3, 7.9, 1.62], [3.96, 1.8, 3.79], [7.42, 3.2, 0.84], [7.08, 5.09, 7.42], [10.26, 10.24, 2.0], [3.46, 3.84, 1.32], [3.24, 6.77, 1.53], [9.23, 7.22, 10.35], [5.26, 1.49, 1.17], [2.23, 10.08, 8.29], [4.01, 11.2, 10.45], [2.68, 0.87, 1.48], [7.72, 4.43, 3.51], [6.51, 6.21, 5.24], [7.43, 6.91, 3.06], [8.38, 5.7, 1.15], [9.62, 1.34, 1.51], [5.38, 8.11, 2.1], [8.71, 9.84, 11.12], [7.48, 0.17, 1.56], [3.61, 8.6, 10.08], [4.2, 0.66, 7.81], [3.29, 9.55, 1.22], [6.04, 2.5, 7.59], [5.42, 6.86, 8.84], [7.6, 9.42, 2.37], [6.85, 1.7, 3.6], [4.41, 5.33, 6.73], [7.09, 5.52, 10.31], [3.68, 2.98, 8.71], [6.55, 11.0, 7.37], [9.23, 8.57, 4.2], [10.95, 9.08, 9.15], [5.2, 10.81, 2.94], [10.9, 6.19, 0.8], [6.25, 8.74, 4.43], [1.35, 10.43, 10.88], [1.44, 7.66, 11.02], [9.91, 6.09, 3.2], [8.82, 11.32, 3.91], [7.77, 3.27, 9.33], [10.04, 3.92, 1.8], [6.03, 8.27, 6.93], [1.13, 5.2, 2.84]], "P": [[8.16, 1.28, 7.95], [11.06, 10.16, 4.33], [2.79, 10.77, 3.38], [4.99, 7.21, 11.23], [5.47, 4.46, 8.86], [4.36, 7.49, 5.4], [1.74, 7.67, 8.68], [3.49, 2.14, 10.98], [1.65, 5.41, 0.5], [11.02, 2.41, 5.9], [2.12, 3.14, 3.22], [9.08, 5.23, 8.57], [3.97, 2.86, 6.27], [6.69, 10.97, 4.9], [1.49, 3.63, 8.69], [0.39, 0.55, 1.11], [9.37, 2.45, 10.94], [0.25, 6.2, 4.82], [10.87, 8.67, 0.24], [5.63, 3.42, 2.66], [4.59, 9.7, 8.26], [0.27, 0.06, 8.76], [9.69, 8.6, 7.09], [9.15, 2.42, 3.42]], "Sc": [[0.78, 2.96, 0.03], [1.81, 1.3, 6.89], [0.8, 8.18, 2.79], [0.15, 5.71, 9.3], [7.01, 0.74, 10.23], [10.5, 2.56, 8.5], [3.29, 5.53, 9.92], [8.33, 2.89, 5.89], [0.37, 1.23, 3.61], [10.11, 11.22, 6.61], [0.81, 8.4, 6.23], [4.15, 5.27, 3.77], [1.64, 4.21, 5.87], [9.37, 6.15, 6.11], [3.95, 10.18, 5.66]]}}, "density": {"method": "The volume that VASP's r²SCAN gave after the learned potential's quench.", "known_error": "Against 31 measured amorphous metals it was 3% high on average, and its root-mean-square error in a change was 9%.", "g_per_cm3": 5.47}}